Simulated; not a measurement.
{"formula": "Ti5NbRh6", "space_group": "Immm", "property": "Bader charges", "method": {"name": "r²SCAN, with Bader's analysis of the density", "program": "our DFT code", "known_error": "In our tests on over 100 crystals, our DFT code's and VASP's mean charges of an element differed by 0.01 e in the median, and by about 0.3 e at most, in perchlorates, where our DFT code's match a calculation with all the electrons."}, "notes": ["Sites are numbered by element in the order of the structure's list, and are given only where an element's atoms differ by 0.05 e or more.", "A Bader charge is not an oxidation state: in a salt it's usually smaller, and in an alloy it also counts how the atoms share the space.", "Our own script averages the atoms' charges, and gives any maximum of the density on a bond between two like atoms of a non-metal or metalloid to those atoms.", "Electrons between the atoms, as in an electride, count as an atom's unless the density has a maximum there."], "structure": {"cell": {"a": 4.201, "b": 6.953, "c": 12.177}, "sites": [["Ti", "2a", 0, 0, 0], ["Ti", "4i", 0, 0, 0.3573], ["Ti", "4j", 0.5, 0, 0.1861], ["Nb", "2d", 0.5, 0, 0.5], ["Rh", "4h", 0, 0.2884, 0.5], ["Rh", "8l", 0, 0.2245, 0.1683]], "relaxed_in": "r²SCAN", "starting_structure": "a calculated one from the Alexandria database"}, "values": {"mean_charges_e": {"Ti": 1.43, "Nb": 0.73, "Rh": -1.31}, "charges_of_unlike_sites_e": {"Ti1": 1.5, "Ti2": 1.35, "Ti3": 1.48}, "mean_basin_volumes_Å3": {"Ti": 9.5, "Nb": 14.9, "Rh": 19.3}}, "ground_state": {"method": "r²SCAN", "program": "our DFT code", "energy_above_hull_meV_per_atom": 0, "magnetic_order": "none"}, "run_times": {"this_property": ["Our DFT code, r²SCAN single point with Bader charges (12 atoms, 480 k-points): 83 s on 4 vCPUs (AMD EPYC)."]}}